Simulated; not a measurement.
{"molecule": "Al(iPr)", "what": "How isopropylaluminium ionises, takes up an electron and breaks into ions, in the gas", "formula": "C3H7Al", "ligands": {"iPr": "isopropyl"}, "about": "Each species is calculated as one molecule in vacuum, in its lowest form found. Molecules are chosen to fill series, and some have never been made.", "series": ["The ions of M(iPr), in the gas", "The ions of AlX, in the gas", "The ions of AlHₙ(iPr), in the gas", "The ions of AlMeₙ(iPr), in the gas", "The ions of Al(iPr)ₙ, in the gas", "The ions of Al(iPr)Clₙ, in the gas", "Ions by the loss of iPr from M(iPr), in the gas", "Ions by the loss of X from AlX, in the gas", "Ions by the loss of iPr from AlHₙ(iPr), in the gas", "Ions by the loss of iPr from AlMeₙ(iPr), in the gas", "Ions by the loss of iPr from Al(iPr)ₙ, in the gas", "Ions by the loss of iPr from Al(iPr)Clₙ, in the gas"], "method": {"program": "PySCF 2.15.1, with density fitting. Our own code converges most of its orbitals, by direct minimisation, moves the atoms, and does some of its sums in a faster order.", "structures": "Relaxed in ωB97X-D3(BJ) and def2-TZVP (def2-SVP on C and H past 12 atoms), with core potentials beyond Kr, and with diffuse s and p functions for an anion. Differences of its forces gave the harmonic vibrations. Hirshfeld's charges and spins rest on spherical, spin-restricted Hartree–Fock atoms in their ground configurations, with fractional fillings.", "search": "A neutral's shapes, conformers and spins were searched with the learned potential OrbMol-v2, and then with DFT. Each ion was relaxed in its likely spins, first in def2-SVP, from the neutral's structure, from forms that the potential proposed and, with up to 8 atoms, from stretched and bent ones. It's the lowest form that any start reached, even if its bonds changed. Other isomers weren't searched for, and may lie lower.", "energies": "Differences of single points on those structures, with all electrons and scalar relativity (X2C), in x2c-TZVPPall with diffuse s, p and d functions (on H, x2c-TZVPall with a diffuse s). Each electronic state is the lowest found in ωB97X-D3(BJ), and the other methods start from it. Open shells are unrestricted, and so is a singlet where that was found to lower it. The main method is ωB97M-V, whose VV10 term is added after convergence, and B2GP-PLYP is a double hybrid. Each species has the spin that is lowest in ωB97M-V, unless all three other functionals put another lower. PBE0, and r²SCAN more so, tend to spread a hole or an extra electron too widely, which makes such ions too stable. An anion counts only if it holds its electron, in ωB97M-V and at its own structure, since the energy of one that doesn't depends on the basis.", "CCSD(T)": "On BHandHLYP's determinant of the same state, in x2c-QZVPPall with diffuse s to f functions (on H, x2c-TZVPPall with diffuse s and p). The empty orbitals are cut to the natural ones with fillings over about 10⁻⁴, and MP2 adds the rest. The valence is correlated, with the outer core of groups 1 to 12 and the filled d shell of groups 13 and 14. It isn't extrapolated to a complete basis.", "shared_terms": "Every method's value includes the same spin–orbit shift, from two-component X2C with Boettger's screening, in a split-valence basis, with 30% exact and 70% non-collinear Slater exchange, whose spin part is scaled where a transition metal's spin would otherwise change. In tests that scaling itself lowered a state by up to 0.14 eV (2% of an ionisation energy), and which states had it isn't recorded. The shift can also miss much of a degenerate level's lowering, which matters most in small radicals of heavy metals. Adiabatic values and thresholds are for 0 K, with the same unscaled zero-point energies. Vertical ones have none. An affinity is positive where the anion lies below the neutral.", "neutrals_whose_search_was_refined_in_PBE0-D3(BJ)_in_dft": ["iPr"]}, "checks_against_measurements": ["On 58 measured vertical ionisation energies of main-group molecules (all closed-shell, and mostly halides, hydrides and organics), ωB97M-V is off by a mean of 0.14 eV (1.3%), which passes the limit of 3% that was set beforehand, as do its trends. Its mean signed error is -0.7%, and its largest is 0.64 eV. Its differences between related molecules are 8% off, and 123 of the 123 that are clearly not zero have the right sign. The other methods' mean errors are PBE0-D3(BJ) 2.6% on 58, r²SCAN-D4 3.9% on 58, B2GP-PLYP-D3(BJ) 1.5% on 58, CCSD(T) 0.8% on 57.", "On 34 measured adiabatic ionisation energies of main-group molecules (mostly small hydrides, halides and alkyls, and none of Ga, In, Sn or Zn), ωB97M-V is off by a mean of 0.16 eV (1.6%), which passes the limit of 3% that was set beforehand, as do its trends. Its mean signed error is -1.5%, and its largest is 0.49 eV. Its differences between related molecules are 6% off, and 62 of the 63 that are clearly not zero have the right sign. The other methods' mean errors are PBE0-D3(BJ) 2.0% on 52, r²SCAN-D4 2.6% on 52, B2GP-PLYP-D3(BJ) 1.4% on 52, CCSD(T) 0.7% on 52. Cases that ωB97M-V was probably fitted to don't count for it.", "On 16 measured thresholds of dissociative ionisation (of halomethanes, three hydrides and three carbonyls), ωB97M-V is off by a mean of 0.25 eV (2.1%), which passes the limit of 3% that was set beforehand, as do its trends. It had no case like this one, so this counts as unchecked.", "Vertical affinities and the other thresholds have no check of their own."], "check_of_the_search": "120 of these molecules, of up to 25 atoms, were drawn at random and calculated again from other starts, with twice the search. Of 63 main-group ones, 59 kept their ionisation energies and adiabatic affinity within 0.05 eV (about 0.5% of an ionisation energy), and in 1 a value changed by over 0.2 eV or only one search found the ion. Of 57 with a transition metal, 54 kept their ionisation energies and adiabatic affinity within 0.05 eV (about 0.5% of an ionisation energy), and in none a value changed by over 0.2 eV or only one search found the ion.", "check_in_a_second_code": "Psi4 1.11 repeated ωB97M-V's single points for 56 small molecules drawn at random, from its own first guess and with no search for the electronic state. Of 99 adiabatic ionisation energies and affinities, 88 agree within 0.02 eV (about 0.2% of an ionisation energy, or 1% of an affinity), and 9 differ by over 0.1 eV. In 8 of those Psi4's total energies are the higher, as they would be if it stopped in a higher state. The median difference is 0.3 meV. ", "ionisation": {"vertical_ionisation_energy": {"eV": {"ωB97M-V": 7.34, "PBE0-D3(BJ)": 7.24, "r²SCAN-D4": 7.16, "B2GP-PLYP-D3(BJ)": 7.3, "CCSD(T)": 7.49}, "agreement": "They agree on its sign, and span 0.33 eV (4% of ωB97M-V's).", "of_which_eV": {"spin–orbit": 0.0}}, "adiabatic_ionisation_energy": {"eV": {"ωB97M-V": 7.14, "PBE0-D3(BJ)": 7.05, "r²SCAN-D4": 6.99, "B2GP-PLYP-D3(BJ)": 7.13, "CCSD(T)": 7.32}, "agreement": "They agree on its sign, and span 0.33 eV (5% of ωB97M-V's).", "of_which_eV": {"zero-point": 0.0, "spin–orbit": 0.0}}, "the_ion's_relaxation_from_the_neutral's_structure_in_ωB97M-V_eV": -0.2, "the_orbital_that_is_emptied_in_ωB97M-V": {"percent_on": {"C 2p": 33, "Al 3s": 27, "Al 3p": 26, "H 1s": 6, "beyond the free atoms' filled and partly filled shells": 5}, "rms_radius_Å": 2.0, "without_that_electron_it_is_a": "doublet"}}, "attachment": {"notes": ["At the neutral's structure, Al(iPr)⁻ isn't bound in these calculations, so no vertical affinity is given.", "The lowest form found of Al(iPr)⁻ doesn't hold its electron in ωB97M-V."]}, "breaking": {"a_threshold_is": "The least energy that an electron has to bring, for two parts at rest in their lowest forms. An ion can appear later than that, since no barrier or rate of breaking is calculated, and attachment happens only at the molecule's resonances, which aren't calculated either. A negative threshold means that the step gives out energy. To break a bond into neutrals or an ion pair, an electron usually has to excite the molecule first, which can take several eV more than the energy given. Only the breaks that are listed were calculated, and another, such as one within a ligand or the loss of H2 or HX, may need less.", "breaks": [{"parts": [{"species": "Al", "name": "aluminium atom", "spins": {"Al": "doublet", "Al⁺": "singlet", "Al⁻": "triplet"}, "in_ωB97M-V_eV": {"adiabatic ionisation energy": 5.66, "adiabatic electron affinity": 0.32}}, {"species": "iPr", "name": "isopropyl radical", "spins": {"iPr": "doublet", "iPr⁺": "singlet", "iPr⁻": "singlet"}, "in_ωB97M-V_eV": {"adiabatic ionisation energy": 7.24, "adiabatic electron affinity": -0.29}}], "thresholds": [{"bond dissociation energy at 0 K": "Al(iPr) → Al + iPr", "eV": {"ωB97M-V": 2.61, "PBE0-D3(BJ)": 2.41, "r²SCAN-D4": 2.26, "B2GP-PLYP-D3(BJ)": 2.52, "CCSD(T)": 2.59}, "agreement": "They agree on its sign, and span 0.35 eV (13% of ωB97M-V's).", "of_which_eV": {"zero-point": -0.09, "spin–orbit": -0.01}}, {"dissociative ionisation": "e⁻ + Al(iPr) → Al⁺ + iPr + 2 e⁻", "eV": {"ωB97M-V": 8.27, "PBE0-D3(BJ)": 8.5, "r²SCAN-D4": 8.42, "B2GP-PLYP-D3(BJ)": 8.4, "CCSD(T)": 8.56}, "agreement": "They agree on its sign, and span 0.29 eV (4% of ωB97M-V's).", "of_which_eV": {"zero-point": -0.09, "spin–orbit": 0.0}, "dissociation_energy_of_Al(iPr)⁺_into_these_in_ωB97M-V_eV": 1.13}, {"dissociative ionisation": "e⁻ + Al(iPr) → Al + iPr⁺ + 2 e⁻", "eV": {"ωB97M-V": 9.85, "PBE0-D3(BJ)": 9.79, "r²SCAN-D4": 9.68, "B2GP-PLYP-D3(BJ)": 9.85, "CCSD(T)": 10.0}, "agreement": "They agree on its sign, and span 0.32 eV (3% of ωB97M-V's).", "of_which_eV": {"zero-point": -0.08, "spin–orbit": -0.01}, "dissociation_energy_of_Al(iPr)⁺_into_these_in_ωB97M-V_eV": 2.71}, {"dissociative attachment": "e⁻ + Al(iPr) → Al⁻ + iPr", "eV": {"ωB97M-V": 2.29, "PBE0-D3(BJ)": 1.91, "r²SCAN-D4": 1.67, "B2GP-PLYP-D3(BJ)": 2.21, "CCSD(T)": 2.16}, "agreement": "They agree on its sign, and span 0.62 eV (27% of ωB97M-V's).", "of_which_eV": {"zero-point": -0.09, "spin–orbit": 0.0}}, {"dissociative attachment": "e⁻ + Al(iPr) → Al + iPr⁻", "eV": {"ωB97M-V": 2.9, "PBE0-D3(BJ)": 2.82, "r²SCAN-D4": 2.68, "B2GP-PLYP-D3(BJ)": 2.87, "CCSD(T)": 2.82}, "agreement": "They agree on its sign, and span 0.22 eV (8% of ωB97M-V's).", "of_which_eV": {"zero-point": -0.14, "spin–orbit": -0.01}}, {"ion pair": "e⁻ + Al(iPr) → Al⁺ + iPr⁻ + e⁻", "eV": {"ωB97M-V": 8.56, "PBE0-D3(BJ)": 8.91, "r²SCAN-D4": 8.84, "B2GP-PLYP-D3(BJ)": 8.75, "CCSD(T)": 8.78}, "agreement": "They agree on its sign, and span 0.35 eV (4% of ωB97M-V's).", "of_which_eV": {"zero-point": -0.14, "spin–orbit": 0.0}}]}], "notes": ["In ωB97M-V the lowest dissociative ionisation here is e⁻ + Al(iPr) → Al⁺ + iPr + 2 e⁻, at 8.27 eV. It's the lowest in the other methods too.", "In ωB97M-V the lowest dissociative attachment here is e⁻ + Al(iPr) → Al⁻ + iPr, at 2.29 eV. It's the lowest in the other methods too."]}, "structures": [{"species": "Al(iPr)", "spin": "singlet", "spins_relaxed": ["singlet", "triplet"], "starts_relaxed": {"by the learned potential": 22, "by DFT": 2}, "in_ωB97X-D3(BJ)": {"parts": [{"part": "Al", "count": 1, "Hirshfeld_charge_e": 0.24}, {"part": "iPr", "count": 1, "distances_Å": {"Al–C": 2.0}, "Hirshfeld_charge_e": -0.24}], "zero_point_energy_eV": 2.502, "atoms_Å": "Al 0.000 0.000 0.000; C 0.072 2.367 1.650; C -0.892 1.651 0.692; C -1.253 2.550 -0.499; H -0.331 3.327 1.996; H 1.031 2.588 1.164; H 0.293 1.767 2.539; H -1.813 1.403 1.239; H -1.671 3.512 -0.176; H -0.371 2.782 -1.110; H -1.989 2.082 -1.162"}}, {"species": "Al(iPr)⁺", "spin": "doublet", "⟨S²⟩_in_ωB97M-V": 0.76, "starts_relaxed": {"by the learned potential": 10, "by DFT": 2}, "in_ωB97X-D3(BJ)": {"parts": [{"part": "Al", "count": 1, "Hirshfeld_charge_e": 0.73, "Hirshfeld_spin": 0.45}, {"part": "iPr", "count": 1, "distances_Å": {"Al–C": 2.117}, "Hirshfeld_charge_e": 0.27, "Hirshfeld_spin": 0.55}], "zero_point_energy_eV": 2.499, "atoms_Å": "Al 0.000 0.000 0.000; C 0.162 2.403 1.623; C -0.864 1.809 0.679; C -1.180 2.589 -0.580; H -0.261 3.326 2.037; H 1.088 2.679 1.112; H 0.394 1.752 2.469; H -1.750 1.409 1.185; H -1.673 3.522 -0.280; H -0.281 2.868 -1.135; H -1.869 2.066 -1.247"}}], "run_times": ["search over shapes, conformers and spins, with the learned potential OrbMol-v2 (11 atoms): 31 s on 4 vCPUs (AMD EPYC).", "ωB97X-D3(BJ) relaxations of a neutral species, with its vibrations, and its single points in four functionals and with spin–orbit coupling, and its ions at that structure, its Hartree–Fock orbitals and its dipole in small fields, in PySCF, 3 runs (1 to 11 atoms): 32 to 454 s each on 4 vCPUs (AMD EPYC).", "CCSD(T) in a quadruple-zeta basis, in PySCF, 2 runs (11 atoms): 122 to 143 s each on 8 vCPUs (AMD EPYC).", "search over the ions' shapes, conformers and spins, with the learned potential OrbMol-v2, 2 runs (10 to 11 atoms): 33 to 55 s each on 4 vCPUs (AMD EPYC).", "ωB97X-D3(BJ) relaxations of a cation, with its vibrations, and its single points in four functionals and with spin–orbit coupling, in PySCF, 3 runs (1 to 11 atoms): 9 to 503 s each on 4 vCPUs (AMD EPYC).", "ωB97X-D3(BJ) relaxations of an anion, in PySCF (11 atoms): 654 s on 4 vCPUs (AMD EPYC).", "CCSD(T) in a quadruple-zeta basis, in PySCF, 6 runs (1 to 10 atoms): 8 to 134 s each on 4 vCPUs (AMD EPYC).", "ωB97X-D3(BJ) relaxations of an anion, with its vibrations, and its single points in four functionals and with spin–orbit coupling, in PySCF, 2 runs (1 to 10 atoms): 21 to 250 s each on 4 vCPUs (AMD EPYC)."]}